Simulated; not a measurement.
{"step": "TiNF* + H* → TiN* + HF*", "face": "TiN(100)", "about": "Part of a network of reactions for the thermal atomic layer deposition of TiN on itself. The slab was cut from the crystal at rev-vdW-DF2's lattice (a = 4.230 Å), and is 6.4 Å thick, with its lowest 50% of atoms held and N and Ti outermost. In rev-vdW-DF2 it had the lowest surface energy of 6 endings with the film's own formula, of 6 low-index faces that aren't polar, each in its smallest cell. In rev-vdW-DF2's tests of this slab with Cl, CO and an adatom, a finer k-mesh than the energies' moved an energy of adsorption by up to 0.03 eV (1.4%), a wider cell (where the site was the same) by 0.010 eV (0.5%), and more held layers by 0.12 eV (6.2%), where the percentages are of those energies' mean size. Its low work function can bring the program's warning of density in the vacuum, but 7.5 Å more vacuum moved the energies of NH₃, NH₂ and Br by under 0.001 eV (0.1% of their binding). Vibrations are taken on a rigid slab, so by the reduced mass the stretch of a bond to one of its N, other than H's, can be a quarter or more too low.", "method": "Plane-wave PAW DFT in our DFT code. rev-vdW-DF2 made the structures and vibrations, from starts that learned potentials proposed, and r²SCAN+rVV10, optB88-vdW and RPBE are single points on those structures. optB88-vdW is close kin to rev-vdW-DF2, so their agreement shows little, and RPBE has no dispersion, so it binds large fragments too weakly. A star marks what is adsorbed. Each fragment is alone in its cell on a clean face, where a film that grows is crowded and rough. Energies are electronic, with no zero-point energy unless they say so. The slab is Ti48N48, with its lowest 48 atoms held, in a cell of 1.07 nm² by 22.5 Å, with a dipole correction. Its k-mesh is 2×2 shifted for structures and 3×3 for energies, which are extrapolated from a Gaussian smearing of 0.2 eV. Each energy had a search for lower electronic states. rev-vdW-DF2's also tested for a magnet, and the other methods have spin only where it found one. Wavenumbers are with the slab held still, so by the reduced mass the stretch of a bond to one of its atoms is too low, by up to about half where that atom is much the lighter. Reactants and products are each at their lowest found, and apart, from runs that aren't among those timed here. Atoms count as bonded within 1.22 times the sum of their covalent radii plus 0.1 Å, and hollows of different stacking aren't told apart.", "search": "The learned potential PET-MAD began 18 scans and 40 guesses with the bonds half made, and refined the lowest, which it also tried at 24 other places. Another learned potential climbed from 32 copies of the lowest tops. DFT tried 3 of the lowest paths, and a lower one may exist. Moves between sites and conformers are taken to be faster than the step. One calculator jumped between all these structures, which is the likely cause of any warning on its trajectory's energy.", "known_errors": ["Against 15 barriers of small molecules on Ru, Rh, Ir and NiAl, derived from measurements (three are those of functionals that match molecular beams, one of them RPBE), the mean absolute error was 0.41 eV (46% of the mean size) in rev-vdW-DF2, 0.50 (55%) in r²SCAN+rVV10, 0.35 (39%) in optB88-vdW and 0.16 (18%) in RPBE. On average rev-vdW-DF2 put the 7 from the gas 0.56 eV (77%) too low, the 5 splittings on the surface 0.29 eV (31%) too low and the 3 recombinations 0.28 eV (22%) too high. In rev-vdW-DF2, 29 differences between them of over 0.2 eV (0.87 on average) were 58% off, and 86% had the right sign. So rev-vdW-DF2 missed our pass mark (0.2 eV and 25%, with differences under 50% off and 85% right in sign). RPBE met it. Trends between faces are barely tested. No measured case had a halogen, a precursor or a large ligand, or was on Mo or a silicide.", "In all 26 whole reactions that were checked against tabulated enthalpies (of metal halides, carbonyls and RuO₄), all four methods put the way from the gaseous precursor to the film too far uphill, by a mean 1.6 to 1.9 eV a molecule (47% to 57% of the mean size). Their spread doesn't show this error, and how it's shared among the steps is unknown.", "A random 162 steps were searched again on PET-MAD alone, about three times as hard and from another seed. In rev-vdW-DF2 its top was over 0.1 eV lower (about 14% of a typical barrier) in 24, and that much higher in 11. Only 10 of the lower ones were converged saddles that lead to the products, and those were at most 0.5 eV lower.", "As a test of the program alone, VASP made r²SCAN+rVV10 single points on the same structures for 1099 steps of smaller fragments without spin. Its barriers differed from our DFT code's by a mean 0.004 eV (0.6% of their mean size), and by at most 0.03."], "outcome": "The top is a saddle that was converged on DFT's forces, with a negative curvature along its mode. DFT relaxations from its two sides gave the structures before and after it. Those could stop at 0.05 eV/Å, so either may be a shelf and no true minimum.", "top_above_the_reactants_eV": {"rev-vdW-DF2": 1.87, "r²SCAN+rVV10": 2.26, "optB88-vdW": 2.04, "RPBE": 1.79, "range": "0.47 eV, 24% of their mean size (0.39 eV without RPBE)"}, "rates": {"about": "By transition-state theory, at kT/h over the highest in free energy of the top and the two sides, with no tunnelling, diffusion or count of equivalent paths. Where two fragments meet, a constant is per site, and is to be multiplied by both coverages. The adsorbate's atoms vibrate harmonically on a rigid slab, with imaginary modes and those under 50 cm⁻¹ raised to that, which understates the entropy of what is loosely bound.", "°C": [200, 300, 400], "forward": {"rev-vdW-DF2_zero_point_change_to_the_top_eV": 0.09, "rev-vdW-DF2_prefactor_over_the_top_at_300_°C_per_s": "9.0e+12", "log10_rate_constant_per_s": {"rev-vdW-DF2": [-7.9, -4.2, -1.7], "r²SCAN+rVV10": [-12.1, -7.7, -4.6], "optB88-vdW": [-9.7, -5.8, -3.0], "RPBE": [-7.1, -3.6, -1.1], "range": [5.0, 4.1, 3.5], "range_without_RPBE": [4.2, 3.5, 2.9]}}}, "in_rev-vdW-DF2": {"apart": {"TiNF*": "Ti to 1 N and 4 Ti; F to 1 Ti; N to 1 Ti", "H*": "H to 1 Ti", "TiN*": "Ti to 1 N and 4 Ti; N to 1 Ti"}, "along_the_path": {"before": {"eV_against_the_top_on_the_structures_mesh": -1.56, "parting_Ti1–F2_Å": 2.0, "forming_F2–H4_Å": 2.25, "bonded": "Ti to 1 N and 4 Ti; F to 1 Ti; N to 1 Ti; H to 1 N"}, "top": {"eV_against_the_top_on_the_structures_mesh": 0.0, "parting_Ti1–F2_Å": 3.66, "forming_F2–H4_Å": 0.99, "bonded": "Ti to 1 N and 4 Ti; N to 1 Ti"}, "after": {"eV_against_the_top_on_the_structures_mesh": -0.04, "parting_Ti1–F2_Å": 4.2, "forming_F2–H4_Å": 1.01, "bonded": "Ti to 1 N and 4 Ti; F to 1 Ti; N to 1 Ti"}}, "at_the_top": {"bonds_to_the_slab_Å": {"Ti1–N(s)": [1.92], "Ti1–Ti(s)": [2.75, 2.98, 3.04, 3.11], "N3–Ti(s)": [1.89]}, "own_bonds_Å": {"Ti1–N3": 1.73, "F2–H4": 0.99}, "bader_charge_e": -0.22, "bader_charges_e": {"Ti1": 1.11, "F2": -0.78, "N3": -1.2, "H4": 0.65}, "work_function_eV": {"clean": 3.17, "with_it": 3.85}, "d_band_centre_of_the_bonded_atoms_when_clean_eV": 0.79, "largest_move_of_a_slab_atom_Å": 0.34, "wavenumbers_cm-1": "64i 58 85 184 188 190 316 561 810 819 824 2722", "structure_Å": "Ti1 0.00 0.00 1.95; F2 -2.49 2.64 2.45; N3 0.38 -1.68 2.03; H4 -2.47 2.13 1.60; Ti(s) -0.37 2.27 -0.15; Ti(s) -2.13 -0.35 -0.10; Ti(s) 0.47 -2.04 0.17; Ti(s) 2.19 0.55 -0.09; N(s) 0.03 0.12 0.03"}}, "notes": ["HF* has no energy, as it relaxed to F* + H*."], "doubts": ["Some of these results are doubtful; see the notes after them."], "notes_on_the_results": {"doubts": ["No minimum was found for HF on this face, so the barrier leaves out the products. With HF as a gas they lie 2.35 eV above the reactants in rev-vdW-DF2, and 0.48 eV above this top, so freeing it takes at least that much more."]}, "run_times": ["a search for a fragment's poses with the learned potential PET-MAD (99 atoms): 422 s on 16 vCPUs (AMD EPYC).", "a search for a step's saddles with the learned potential PET-MAD (100 atoms): 1,603 s on 16 vCPUs (Intel Xeon).", "rev-vdW-DF2 search for a saddle and its ends in our DFT code, with the learned potential PET-MAD choosing the steps, 2 runs (100 atoms): 752 to 771 s each on 16 vCPUs (AMD EPYC, Intel Xeon).", "rev-vdW-DF2 relaxation of a slab in our DFT code (96 atoms): 72 s on 16 vCPUs (Intel Xeon).", "rev-vdW-DF2 single point on a slab in our DFT code, with a search for lower electronic states, 3 runs (96 to 100 atoms): 50 to 579 s each on 16 vCPUs (AMD EPYC, Intel Xeon).", "r²SCAN+rVV10 single point on a slab in our DFT code, with a search for lower electronic states, 2 runs (96 to 100 atoms): 131 to 318 s each on 16 vCPUs (AMD EPYC, Intel Xeon).", "optB88-vdW single point on a slab in our DFT code, with a search for lower electronic states, 2 runs (96 to 100 atoms): 75 to 105 s each on 16 vCPUs (Intel Xeon).", "RPBE single point on a slab in our DFT code, with a search for lower electronic states, 2 runs (96 to 100 atoms): 40 to 47 s each on 16 vCPUs (AMD EPYC, Intel Xeon).", "searches for saddles and their ends with a learned potential, and not DFT (100 atoms): 27 s on one shared H100.", "rev-vdW-DF2 force constants of an adsorbate by finite differences in our DFT code (100 atoms): 436 s on 16 vCPUs (Intel Xeon)."]}